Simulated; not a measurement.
{"formula": "Na4InIr3S8", "space_group": "R-3m", "property": "Mössbauer parameters", "of": {"nucleus": "193Ir"}, "method": {"name": "r²SCAN", "program": "dft", "known_error": "These runs use's own PAW data, which differ from the ground state's."}, "notes": ["Spin–orbit coupling is left out, which can move the gradients at and beside In and Ir. In our tests it moved some heavy elements' by next to nothing, and Bi's in Bi₂Se₃ by over half.", "The remaining notes are on the crystal's structure and ground state.", "The gap in r²SCAN is typically 20 to 30% too narrow, by our tests."], "values": {"sites": {"Ir": {"isomer_shift_mm_per_s": -0.99, "quadrupole_splitting_mm_per_s": 1.59, "Vzz_1e21_V_per_m2": 10.3, "asymmetry": 0.15, "Vzz_axis": "at 72° to its shortest bond (to S)"}}}, "structure": {"cell": {"a": 7.369, "c": 18.944}, "sites": [["Na", "3a", 0, 0, 0], ["Na", "9e", 0.5, 0, 0], ["In", "3b", 0, 0, 0.5], ["Ir", "9d", 0.5, 0, 0.5], ["S", "6c", 0, 0, 0.2278], ["S", "18h", 0.1556, 0.8444, 0.1002]], "relaxed_in": "r²SCAN", "starting_structure": "a calculated one from the Alexandria database"}, "ground_state": {"method": "r²SCAN", "program": "dft", "energy_above_hull_meV_per_atom": 28, "magnetic_order": "none"}, "notes_on_the_results": {"notes": ["The parameters are for atoms at rest. Velocities are for the γ ray of 73 keV. The splitting has the sign of eQVzz, for the ground level's tabulated quadrupole moment Q of +751 mb (Stone, IAEA, INDC(NDS)-0833, 2021).", "By Löwdin's projections in the DFT code, Ir's d orbitals hold 7.84 electrons, and dxy + dx²−y² − (dxz + dyz)/2 − dz² is −0.05, with z along the axis of Vzz. These counts move charge from anions to cations, so they compare only between sites with like neighbours, and to about 0.03 electron. A positive imbalance makes Vzz more positive, but uneven p orbitals, which aren't counted, often outweigh it.", "The isomer shift is against Ir metal, from the density at the nucleus by a straight line that is fitted to the measured shifts of 7 sites. So few sites make the known error itself unsure, and five of them are complex ions, which we calculated in salts of our own choice."]}, "run_times": {"this_property": ["r²SCAN single point with electric field gradients (16 atoms, 5×5×5 k-mesh): 29 s on 4 vCPUs (Intel Xeon).", "r²SCAN single point (16 atoms, 5×5×5 k-mesh): 22 s on 4 vCPUs (Intel Xeon).", "Together these used 3.4 vCPU-minutes."]}}